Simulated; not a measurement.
{"formula": "VNi2Al5", "space_group": "I4/mmm", "property": "electric field gradients and quadrupole couplings", "method": {"name": "r²SCAN", "program": "our DFT code", "known_error": "In our tests on 74 crystals, 83 quadrupole couplings of various elements lay typically 10% from the measured ones, and within 25% four times in five, though small ones can be far off."}, "notes": ["The gradients are for atoms at rest. Vzz is the tensor's principal value of largest size. A coupling is the size of eQVzz/h, for the isotope's tabulated quadrupole moment Q (Stone, IAEA, INDC(NDS)-0833, 2021). A site's number counts its element's sites in the structure's order.", "The gradient at Ni is less sure than the known error says. In our repeats of gradients over 0.3 × 10²¹ V/m² that passed our other checks, our DFT code's and VASP's sizes differed by over a quarter at 17 of 48 sites of Ni and 12 of 44 of Ir, against 4% of all others."], "caution": "Some of these results are doubtful; see the notes after them.", "structure": {"cell": {"a": 3.885, "c": 14.007}, "sites": [["V", "2a", 0, 0, 0], ["Ni", "4e", 0, 0, 0.2443], ["Al", "2b", 0, 0, 0.5], ["Al", "8g", 0, 0.5, 0.1424]], "relaxed_in": "r²SCAN", "starting_structure": "a calculated one from the Alexandria database"}, "values": {"sites": {"V": {"Vzz_1e21_V_per_m2": -1.36, "asymmetry": 0.0, "isotope": "51V", "quadrupole_coupling_size_MHz": 1.72, "highest_NQR_line_MHz": 0.368}, "Ni": {"Vzz_1e21_V_per_m2": 1.79, "asymmetry": 0.0, "isotope": "61Ni", "quadrupole_coupling_size_MHz": 7.0, "highest_NQR_line_MHz": 3.5}, "Al1": {"Vzz_1e21_V_per_m2": 2.27, "asymmetry": 0.0, "Vzz_axis": "along c", "isotope": "27Al", "quadrupole_coupling_size_MHz": 8.03, "highest_NQR_line_MHz": 2.41}, "Al2": {"Vzz_1e21_V_per_m2": 1.04, "asymmetry": 0.6, "Vzz_axis": "at right angles to c", "isotope": "27Al", "quadrupole_coupling_size_MHz": 3.69, "highest_NQR_line_MHz": 1.04}}}, "ground_state": {"method": "r²SCAN", "program": "our DFT code", "energy_above_hull_meV_per_atom": 51, "magnetic_order": "none"}, "notes_on_the_results": {"notes": ["By Löwdin's projections, Al1's p orbital along the axis of Vzz holds 0.63 electrons, and the two across it 0.79 each on average; Al2's p orbital along the axis of Vzz holds 0.75 electrons, and the two across it 0.82 each on average. These counts move charge from anions to cations, so they compare only between sites with like neighbours, and to about 0.03 electron. In our tests an imbalance of under 0.2 electron followed the gradient poorly.", "At V and Ni, a coarser mesh of k-points may change the gradient by up to a quarter, or by 0.04 × 10²¹ V/m² where it is small."]}, "run_times": {"this_property": ["Our DFT code, r²SCAN single point with electric field gradients (8 atoms, 3,888 k-points): 12 s on 16 vCPUs (AMD EPYC).", "Our DFT code, r²SCAN single point with electric field gradients (8 atoms, 1,728 k-points): 16 s on 4 vCPUs (AMD EPYC).", "Our DFT code, r²SCAN single point (8 atoms, 972 k-points): 14 s on 4 vCPUs (AMD EPYC).", "Together these used 5.2 vCPU-minutes."]}}